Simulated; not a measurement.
{"formula": "UO2F2", "space_group": "R-3m", "property": "lattice thermal conductivity", "of": {"temperature_K": 300}, "method": {"name": "the phonons' Boltzmann equation by relaxation times, with three-phonon and isotope scattering, and wave-like tunnelling between branches, on forces from r²SCAN+rVV10", "program": "The DFT code and phono3py 4.13, with our own scripts for the force constants", "known_error": "In our tests near 300 K, some in PBEsol, crystals that were too anharmonic for this method or had imaginary modes came out at 0.3 to 4 times the measured value."}, "notes": ["The crystal is taken as perfectly ordered, and any mixing of its elements on one kind of site, as in a solid solution, would usually lower the conductivity, and greatly if their masses differ widely.", "Wavevectors q are in the reciprocal axes of the conventional cell.", "The vibrations are calculated without spin–orbit coupling, which can shift them with such heavy atoms.", "The remaining notes are on the crystal's structure and ground state.", "Where empty 5f levels set the gap, that in r²SCAN+rVV10 can be far narrower than a hybrid functional's, and we haven't tested it against measurement.", "With spin–orbit coupling a gap in r²SCAN+rVV10 is usually too narrow, so it needn't be nearer the real one than the gap without."], "caution": "Some of these results are doubtful; see the notes after them.", "structure": {"cell": {"a": 4.208, "c": 14.994}, "sites": [["U", "3a", 0, 0, 0], ["O", "6c", 0, 0, 0.1166], ["F", "6c", 0, 0, 0.3361]], "relaxed_in": "r²SCAN+rVV10", "starting_structure": "a calculated one from the Materials Project"}, "values": {"conductivity_W_per_m_K": null}, "ground_state": {"method": "r²SCAN+rVV10", "program": "dft", "energy_above_hull_meV_per_atom": 0, "magnetic_order": "none"}, "notes_on_the_results": {"notes": ["The conductivity isn't settled, since the fitted force constants give imaginary phonons, among them one of 21i cm⁻¹ at q = (1/3, 0, 13/12) (in the Brillouin zone of R-3m), moving the atoms mostly along c, with 51% of its kinetic energy on U, 27% on O and 22% on F, so the crystal may be unstable at 0 K in this method, though the error from the fit or the k-points can be as large in a soft mode.", "With the imaginary modes simply left out, phono3py gives 1.7 W/(m K) at 300 K, as a mean over directions, with principal values from 1.6 to 1.8. That is by relaxation times and tunnelling, and without four-phonon scattering. It may be far off, and counts as no value. In our test in DFT, five real crystals with modes of up to 110i cm⁻¹ came out at 0.3 to 1.9 times their measured conductivities.", "Its harmonic spectrum, by frozen waves, leaves it unsettled whether any mode is imaginary. The lowest came out at 11i cm⁻¹ at q = (1/3, 0, 4/3).", "The remaining notes are on the crystal's structure and ground state.", "Learned potentials relaxed some other structures of this formula and put them higher, and DFT didn't calculate them, so one may still be lower."]}, "run_times": {"this_property": ["Drawing of randomly displaced supercells: 1 s on 4 vCPUs (AMD EPYC).", "r²SCAN+rVV10 single point, 114 runs: from 48 s (20 atoms, 12 k-points) to 2.6 min (30 atoms, 9 k-points) on 4 vCPUs (AMD EPYC), summing to 2.7 h.", "r²SCAN+rVV10 single point, 4 runs (30 atoms): from 33 s (18 k-points) to 55 s (16 k-points) on 16 vCPUs (AMD EPYC), summing to 2.9 min.", "r²SCAN DFPT permittivity and Born charges with their ground state (5 atoms, 196 k-points): 33 s on 4 vCPUs (AMD EPYC).", "phono3py, harmonic phonons, after a fit of force constants to given forces (5 atoms, 3,375 q-points): 11 s on 16 vCPUs (AMD EPYC).", "phono3py, phonon Boltzmann transport by relaxation times with three-phonon scattering, after a fit of force constants to given forces (5 atoms, 3,375 q-points): 2.5 min on 16 vCPUs (Intel Xeon).", "Together these used 12 vCPU-hours."]}}